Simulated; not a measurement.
{"formula": "Sc2O3", "space_group": "Ia-3", "property": "point defect", "of": {"defect": "As on O's site"}, "method": {"name": "DD-RSH-CAM supercell at one k-point, with the atoms relaxed from where r²SCAN left them after a search in PBEsol, and corrected for its size, with r²SCAN's changes of energy in a larger supercell of 160 atoms", "program": "VASP 6.6.1, with our DFT code for the band gap and the permittivities, and pydefect 0.10.1 for the correction", "known_error": "This sort of defect wasn't checked systematically, but donors' levels deeper than 0.1 eV were 0.4 eV from measured ones on average, and anion vacancies' 0.2 eV; those tests had no larger supercell and no relaxation in the hybrid. This method failed a later check on impurities of many sorts, though it would have passed without the cases in Ge. It missed 6 of 24 measured levels, and we allowed at most a fifth. With each missed one put at a band edge, it was off by 19% of the gap on average, and a guess of mid-gap by 28%. That leaves out 82 more, which it hadn't settled or hadn't been run for. Of the 17 in hosts other than Ge it missed 3, and was off by 14%, against that guess's 25%."}, "notes": ["In our tests on nine oxides of Zn, Cd or main-group metals, DD-RSH-CAM's gap was always wider than the measured one, by 0.7 eV on average. So this gap may be too wide, and levels may lie nearer one edge or both than is given.", "The remaining notes are on the crystal's structure and ground state.", "The gap in r²SCAN is typically 20 to 30% too narrow, by our tests."], "caution": "Some of these results are doubtful; see the notes after them.", "structure": {"cell": {"a": 9.836}, "sites": [["Sc", "8a", 0, 0, 0], ["Sc", "24d", 0.2859, 0, 0.25], ["O", "48e", 0.0955, 0.1415, 0.6312]], "relaxed_in": "r²SCAN", "starting_structure": "a measured one from the Crystallography Open Database"}, "values": {"host_band_gap_eV": 7.29, "stable_charges": [3, 1, -1], "further_charges_may_be_stable": true, "transition_levels": [{"charges": "+3/+1", "above_valence_band_eV": 3.53, "below_conduction_band_eV": 3.75}, {"charges": "+1/-1", "above_valence_band_eV": 4.5, "below_conduction_band_eV": 2.78}]}, "ground_state": {"method": "r²SCAN", "program": "our DFT code", "energy_above_hull_meV_per_atom": 0, "magnetic_order": "none"}, "notes_on_the_results": {"notes": ["Charges from +3 to −1 were calculated, in a supercell of 80 atoms whose images lie 9.8 Å apart. There, at one mean-value k-point, away from Γ, VASP relaxed 38 defect structures with PBEsol, and then, with r²SCAN, the best at each charge that the defect held. A relaxation stops, often at its first step in the second functional, once it is predicted to gain under 4 meV more in the first or 8 meV in the second, and that gain is counted. One that runs out of steps may have up to 50 meV left. The size correction (after Kumagai and Oba) uses a static permittivity of 15.6.", "VASP then relaxed the perfect cell and five of the defect's structures in DD-RSH-CAM, on the same lattice. The perfect cell's atoms moved by up to 0.02 Å, which gained 0.05 eV, and the defect's structures were given the same moves beforehand. The valence-band top is the perfect cell's highest level, moved by r²SCAN's step from its k-point to the true top. The gap of 7.29 eV is DD-RSH-CAM's by our DFT code on r²SCAN's structure, plus the 0.05 eV by which relaxing widened it at the cell's k-point. DD-RSH-CAM's share of exact exchange falls from 100% at short range to 24% at long range, which is the inverse of the crystal's electronic permittivity, and is half way between at 0.3 Å.", "With r²SCAN, VASP also relaxed the states that are stable or nearly so in a larger supercell, of 160 atoms whose images lie 13.9 Å apart, and corrected them likewise. That changed their energies by +0.11 eV at +3, +0.09 eV at +2, −0.06 eV at +1, −0.07 eV at 0 and −0.07 eV at −1. DD-RSH-CAM wasn't run in that cell, and its energies at those charges are given the same changes.", "As the Fermi level rises through the gap, the defect's charge goes from +3 to +1, then −1. (+3/+1) lies 3.53 eV above the valence-band top and 3.75 eV below the conduction-band bottom. It takes more than one electron at once (negative U), and there the charge +2 lies 0.85 eV higher. (+1/−1) lies 4.50 eV above the valence-band top and 2.78 eV below the conduction-band bottom. It takes more than one electron at once, but there the charge 0 lies 0.05 eV higher, so near that a negative U isn't shown.", "Counting from the valence-band top, the study from r²SCAN's energies, in HSE06's gap of 5.7 eV, has (+3/+1) at 2.59 eV; (+1/−1) at 3.49 eV. That puts (+3/+1) 3.10 eV and (+1/−1) 2.20 eV below HSE06's conduction-band bottom.", "At a charge of −1, it has 4 Sc at 2.35 to 2.63 Å and 1 O at 2.61 Å, where O had 4 Sc at 2.08 to 2.15 Å, and lies 0.5 Å off the site. At a charge of +1, it has 1 O at 1.87 Å, where O had 4 Sc at 2.08 to 2.15 Å (of which 4 Sc are now 2.39 to 3.06 Å away), and lies 0.9 Å off the site. At a charge of +3, it has 2 O at 1.82 Å, where O had 4 Sc at 2.08 to 2.15 Å (of which 4 Sc are now 2.59 to 3.71 Å away), and lies 1.7 Å off the site, and one Sc atom has moved 1.4 Å away from the defect's site.", "The defect's own relaxation in DD-RSH-CAM gained 0.06 eV at +3, 0.06 eV at +2, 0.05 eV at +1, 0.03 eV at 0 and 0.03 eV at −1.", "The following capture's numbers are only for information, and aren't settled, since one of its two states isn't counted as stable. At a charge of −1 the defect can capture a hole from the valence-band top, which frees 4.46 eV. The atoms then move, by 2.0 amu^½ Å in mass-weighted distance, and give 1.01 eV to phonons, so the emission peaks at 3.44 eV. Of that relaxation, 0.34 eV is the correction for the cell's size, mostly for the ions' polarisation beyond it. The motion and its forces are only those within the cell. By the forces that set off that motion, the phonons' mean energy is 67 meV, and so the Huang–Rhys factor is 15. That makes the band 0.61 eV wide at half its height in the cold, and 0.66 eV at 300 K. The two states' parabolas cross 2.9 eV up, which is the classical barrier to capture without light. Any error in DD-RSH-CAM's gap passes into these energies. This capture is at the level (0/−1), 4.46 eV above the valence-band top and 2.83 eV below the conduction-band bottom. That isn't among the levels above, since the state at a charge of 0 misses being stable by 0.05 eV where it comes nearest. In that state, with one unpaired electron and 68% of the atoms' spin on one As and one O, it has 1 O at 2.33 Å and 4 Sc at 2.36 to 2.77 Å, where O had 4 Sc at 2.08 to 2.15 Å, and lies 0.6 Å off the site.", "No charge more positive than +3 was calculated, though it may reach one, so a level may be missing. Only the nearest neighbours are listed, so longer bonds may be left out.", "The functionals r²SCAN, HSE06 and DD-RSH-CAM agree that this defect can turn positive (a donor level) or negative (an acceptor level), and that it is stable at a charge of +3, +1 and −1. A level counts here however deep it is, and needn't dope the crystal. Further charges may be stable in each. Of the levels that can be compared, (+3/+1) differs most: r²SCAN, HSE06 and DD-RSH-CAM put it 45%, 47% and 48% of the way up their gaps, and differ by 3% of the gap. These results aren't independent: each hybrid starts from r²SCAN's structures and spins and tries no other charge, and r²SCAN takes HSE06's band edges.", "The remaining notes are on the crystal's structure and ground state.", "Only estimates put some other structures of this formula higher, so one may still be lower. They rest partly on a stored DFT result in ABINIT's r²SCAN, shifted by a fit to the scale of our DFT code's r²SCAN, and partly on a structure that a learned potential relaxed, and DFT didn't."]}, "run_times": {"this_property": ["Our DFT code, r²SCAN DFPT permittivity and Born charges with their ground state (40 atoms, 3×3×3 k-mesh, further k-points of its own for the field's response): 35 s on 16 vCPUs (AMD EPYC).", "Our DFT code, RPA@r²SCAN dielectric matrix at one q-point with its ground state (40 atoms, 1 k-point, 1,985 empty bands, 150 eV screening cutoff): 77 s on 16 vCPUs (Intel Xeon).", "Our DFT code, DD-RSH-CAM single point (40 atoms, 3×3×3 k-mesh): 1.9 min on 16 vCPUs (AMD EPYC).", "Our DFT code, DD-RSH-CAM's screened stand-in single point with band energies (40 atoms, 3×3×3 k-mesh, bands at 3 k-points): 4.7 min on 16 vCPUs (Intel Xeon).", "Our DFT code, r²SCAN single point (40 atoms, 3×3×3 k-mesh): 9 s on 4 vCPUs (AMD EPYC).", "Our DFT code, HSE06 single point with band energies (40 atoms, 3×3×3 k-mesh, bands at 3 k-points): 2.1 min on 16 vCPUs (AMD EPYC).", "Our DFT code, r²SCAN single point with band energies (40 atoms, 4×4×4 k-mesh, bands at 4 k-points): 6 s on 16 vCPUs (AMD EPYC).", "Our DFT code, r²SCAN DFPT Γ-point phonons, permittivity and Born charges with their ground state (40 atoms, 3×3×3 k-mesh, further k-points of its own for the field's response): 77 s on 16 vCPUs (AMD EPYC).", "pydefect, finite-size charge corrections, 48 runs: 2 to 4 s each on 4 vCPUs (AMD EPYC), summing to 1.9 min.", "Its runs, timed or not, include those on the perfect crystal, and the semilocal search for the defect's structures."]}}